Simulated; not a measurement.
{"formula": "Lu2RhIr", "space_group": "Fm-3m", "property": "relaxed structure and formation energy", "method": {"name": "r²SCAN", "program": "dft", "known_error": "On alloys and other crystals with few anions or none in our tests, it missed measured formation enthalpies by 0.05 eV per atom and volumes by 1.5% on average. Its competing phases and elements may have used any of our builds. Put on one zero, their energies agreed within 0.13 meV per atom in nine of ten, but about one magnetic run in fifty ended in another state."}, "notes": ["A learned potential took the relaxation's first steps, and DFT finished it. No distortion of lower symmetry was looked for, except any that an order of spins or orbitals brings, so the crystal may be unstable against one.", "The values with spin–orbit coupling rest on a further run, with no atom moved. All the others leave it out.", "The hull is built from a list of measured and predicted phases of these elements, in the same method. Most of those were relaxed by a learned potential and then loosely by DFT, which in a few left the potential's cell as it was.", "In our tests the cohesive energies of 22 transition metals missed by 0.4 eV per atom on average, and a compound carries its elements' errors in proportion.", "The states at the Fermi level are averaged over about 0.1 eV.", "The formation energy is relative to hcp Lu (ferromagnetic in r²SCAN, unlike the real metal; the moments lower that metal by about 25 meV per Lu atom), fcc Rh and fcc Ir.", "Our list of phases has no other structure of this formula, so none was compared.", "The relaxed crystal is itself among the listed phases, one from the Materials Project."], "structure": {"cell": {"a": 6.667}, "sites": [["Lu", "8c", 0.25, 0.25, 0.25], ["Rh", "4a", 0, 0, 0], ["Ir", "4b", 0.5, 0.5, 0.5]], "relaxed_in": "r²SCAN", "before_relaxation": {"source": "a calculated one from the Materials Project", "space_group": "Fm-3m", "cell": {"a": 6.653}, "sites": [["Lu", "8c", 0.25, 0.25, 0.25], ["Rh", "4a", 0, 0, 0], ["Ir", "4b", 0.5, 0.5, 0.5]]}}, "values": {"formation_energy_eV_per_atom": -1.037, "energy_above_hull_meV_per_atom": 0, "cohesive_energy_eV_per_atom": 6.34, "band_gap_eV": 0.0, "states_at_fermi_level_per_eV_per_atom": 0.3, "unenhanced_sommerfeld_coefficient_mJ_per_K2_per_mol_of_atoms": 0.7, "density_g_per_cm3": 14.46, "volume_Å3_per_atom": 18.52, "magnetic_order": "none", "list_of_orders": [{"order": "parallel spins (0.2 μB on Rh)", "energy_meV_per_magnetic_atom": -1.9}, {"order": "no moments", "energy_meV_per_magnetic_atom": 0}], "formation_energy_with_spin_orbit_eV_per_atom": -1.036, "band_gap_with_spin_orbit_eV": 0.0, "states_at_fermi_level_with_spin_orbit_per_eV_per_atom": 0.28, "dimensions_of_bonding": 3, "is_polar": false, "nearest_neighbours_Å": {"Lu–Ir": 2.89, "Lu–Rh": 2.89}, "neighbours": {"Lu": "4 Ir at 2.89 Å, 4 Rh at 2.89 Å and 6 Lu at 3.33 Å", "Rh": "8 Lu at 2.89 Å and 6 Ir at 3.33 Å", "Ir": "8 Lu at 2.89 Å and 6 Rh at 3.33 Å"}, "lowest_mixture_of_other_formulas": [{"formula": "Lu3Rh2Ir", "space_group": "P-3m1", "share_of_atoms": 0.5, "formation_energy_eV_per_atom": -1.03, "structure_is_by_analogy": true}, {"formula": "Lu3RhIr2", "space_group": "P-3m1", "share_of_atoms": 0.5, "formation_energy_eV_per_atom": -1.029, "structure_is_by_analogy": true}], "energy_above_that_mixture_meV_per_atom": -8}, "notes_on_the_results": {"notes": ["This is the lowest state found from five collinear starts. The list's distances and energies, per Rh, are from rougher runs with fewer k-points, on the structure relaxed from parallel spins. With the two compared states relaxed and with the full k-points, the lowest of them loses its moments.", "Its electrons could fill whole bands, but these overlap the next by at least 0.77 eV."]}, "run_times": {"relaxation_and_ground_state": ["The learned potential PET-MAD, first guess at the structure, which DFT may not use (4 atoms): 9 s on 4 vCPUs (AMD EPYC).", "r²SCAN single point, 8 runs: from 3 s (4 atoms, 432 k-points, light settings) to 1.9 min (8 atoms, 216 k-points, spin-polarised, light settings) on 4 vCPUs (Intel Xeon), summing to 2.9 min.", "r²SCAN relaxation, 2 runs (4 atoms, 4 steps): 13 s (14×14×14 k-mesh) and 20 s (8×8×8 k-mesh) on 4 vCPUs (Intel Xeon).", "r²SCAN relaxation, 2 runs (4 atoms, 14×14×14 k-mesh, spin-polarised, 4 steps): 12 to 13 s each on 16 vCPUs (Intel Xeon).", "r²SCAN single point with band energies (4 atoms, 9×9×9 k-mesh, bands at 108 k-points): 11 s on 4 vCPUs (Intel Xeon).", "r²SCAN single point with density of states (4 atoms, 12×12×12 k-mesh): 10 s on 4 vCPUs (Intel Xeon).", "r²SCAN+SOC single point with density of states (4 atoms, 12×12×12 k-mesh): 13 s on 16 vCPUs (Intel Xeon).", "Together these used 26 vCPU-minutes."]}}